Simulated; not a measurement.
{"formula": "ThSe2", "space_group": "Pnma", "property": "band gap under pressure", "method": {"name": "r²SCAN+rVV10, from cells of slightly less and more volume with the shape and atoms relaxed, at 0 K", "program": "dft", "known_error": "In our tests of r²SCAN on nine mostly stiff crystals without moments, the gap's dE/d ln V was on average 1.0 eV from the measured one and its dE/dP 7 meV per GPa, though a soft crystal's error per GPa can be many times that."}, "notes": ["The slopes leave out spin–orbit coupling, which can change them.", "The remaining notes are on the crystal's structure and ground state.", "With spin–orbit coupling a gap in r²SCAN+rVV10 is usually too narrow, so it needn't be nearer the real one than the gap without."], "caution": "The crystal's structure or ground state is in some doubt; see the notes after the results.", "structure": {"cell": {"a": 7.599, "b": 4.428, "c": 9.077}, "sites": [["Th", "4c", 0.2518, 0.25, 0.1213], ["Se", "4c", 0.0289, 0.25, 0.8357], ["Se", "4c", 0.1405, 0.25, 0.4298]], "relaxed_in": "r²SCAN+rVV10", "starting_structure": "a measured one from the Crystallography Open Database"}, "values": {"gap_slope_with_pressure_meV_per_GPa": -51.8, "gap_slope_with_log_volume_eV": 4.51, "least_direct_gap_slope_with_log_volume_eV": 4.51, "hydrostatic_bulk_modulus_GPa": 87.0}, "ground_state": {"method": "r²SCAN+rVV10", "program": "dft", "energy_above_hull_meV_per_atom": 0, "band_gap_eV": 0.92, "band_gap_with_spin_orbit_eV": 0.76, "magnetic_order": "none"}, "notes_on_the_results": {"notes": ["With 2% less and more volume (steps of 0.02 in ln V), and the shape and atoms relaxed, the pressure changes by +1.83 and −1.65 GPa, which is a bulk modulus of 87.0 GPa. Each 1% of volume changes a by 0.29%, b by 0.44% and c by 0.27%.", "The r²SCAN+rVV10 gap changes by −88 meV when squeezed and by +92 meV when stretched, so dE/d ln V is 4.51 eV and dE/dP is −51.8 meV per GPa.", "The gap stays direct, so the least direct gap has nearly the same slope.", "The remaining notes are on the crystal's structure and ground state.", "At its size, the gap in r²SCAN+rVV10 is typically 20 to 40% too narrow, by our tests, and can be under half the real one."]}, "run_times": {"this_property": ["r²SCAN+rVV10 relaxation in a fixed cell, 6 runs (12 atoms, 120 k-points): from 13 s (2 steps) to 38 s (4 steps) on 16 vCPUs, summing to 2.3 min.", "r²SCAN+rVV10 single point with band energies, 3 runs (12 atoms, bands at 39 k-points): from 10 s (72 k-points) to 14 s (45 k-points) on 16 vCPUs (AMD EPYC), summing to 36 s.", "Together these used 46 vCPU-minutes."]}}